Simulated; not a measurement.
{"formula": "Ag(O2)2F", "space_group": "C2/m", "property": "magnetic ground state among collinear orders", "method": {"name": "r²SCAN+rVV10", "program": "dft", "known_error": "On insulators without a U in our tests, it told rightly whether a magnet has a net moment or is an antiferromagnet in 124 of 135, missed measured ordered moments by 0.4 μB on average, and gave an order to 9 of 22 that really have none. Its competing phases and elements may have used any of our builds. Put on one zero, their energies agreed within 0.13 meV per atom in nine of ten, but about one magnetic run in fifty ended in another state."}, "notes": ["The moments are spins alone, and a site's is that within a sphere whose radius is about 0.4 of its atom's shortest bond.", "Where the moments lie on non-metals, the gap in r²SCAN+rVV10 can be far narrower than a hybrid functional's."], "caution": "Some of these results are doubtful; see the notes after them.", "structure": {"cell": {"a": 4.911, "b": 8.453, "c": 4.125, "beta": 104.34}, "sites": [["Ag", "2a", 0, 0, 0], ["O", "8j", 0.027, 0.3312, 0.6513], ["F", "2c", 0, 0, 0.5]], "relaxed_in": "r²SCAN+rVV10", "starting_structure": "a calculated one from the Alexandria database"}, "values": {"magnetic_order": "antiferromagnetic", "kind_of_order_is_decided_in_this_method": true, "net_moment_μB_per_formula_unit": 0.0, "site_moments_μB": {"O": [0.53, -0.53]}, "list_of_orders": [{"order": "the ground state's order (spins opposed in all of the O–O pairs at 2.81 Å, all at 2.85 Å and none at 2.95 Å)", "energy_meV_per_magnetic_atom": -48}, {"order": "spins opposed in all of the O–O pairs at 2.81 Å, none at 2.85 Å and all at 2.95 Å", "energy_meV_per_magnetic_atom": -36}, {"order": "spins opposed in all of the O–O pairs at 2.81 Å, none at 2.85 Å and none at 2.95 Å", "energy_meV_per_magnetic_atom": -33}, {"order": "spins opposed in none of the O–O pairs at 2.81 Å, all at 2.85 Å and none at 2.95 Å", "energy_meV_per_magnetic_atom": -21}, {"order": "parallel spins", "energy_meV_per_magnetic_atom": 0}]}, "ground_state": {"method": "r²SCAN+rVV10", "program": "dft", "energy_above_hull_meV_per_atom": 67}, "notes_on_the_results": {"notes": ["By their coarse meshes of k-points, the list's energies can be several meV off.", "The crystal's relaxation began in space group P-1 with 6 atoms in the primitive cell, and ended within 0.03 Å of the higher symmetry of space group C2/m.", "Spins are parallel out to 1.21 Å, and opposed in all of the O–O pairs at 2.81 Å and in all at 2.85 Å. The spins form alternating (110) layers, 1.4 to 2.7 Å apart.", "This is the lowest state found from 27 collinear starts. The list's distances and energies, per O, are from rougher runs with fewer k-points, on one structure close to the final one. With the two compared states relaxed and with the full k-points, this state lies 34 meV per O below parallel spins. The list leaves out further states, from −18.5 up."]}}